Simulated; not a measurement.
{"formula": "Mg3Pd3Ga2", "space_group": "Cmcm", "property": "orbital make-up of the electronic states", "method": {"name": "r²SCAN, with Löwdin's projections of the states", "program": "our DFT code", "known_error": "In our tests on 61 crystals, our DFT code and VASP agreed within 0.05 eV on a centre and 1 point on a share nine times in ten, but another choice of orbitals often changes a share by 10 to 60% of itself, and typically moves a centre by 0.1 eV, or by 0.3 for an early metal's d and 0.7 for a metal's p."}, "notes": ["Our DFT code projects the states on free atoms' orbitals, made orthogonal by Löwdin's method, and our own script averages over energy, so counts and shares are approximate.", "A shell's centre is the mean energy of the middle 80% of its filled states, over all its element's atoms, and its marks are the means around their 10% and 90% points. Its count includes its share of the bonds, so a formally empty shell has one too.", "Energies are from the Fermi level, and states are counted down to −12 eV, or −17 for Ga 4s and Ga 4p. A shell may have gaps between its marks, so its centre is a mean and needn't be a level. Weight in a distant band can pull a mark far out, and the centre too.", "Densities of states are of both spins, and are converged to about 5%, except beside narrow peaks and in dips. Those at the Fermi level are averaged over about 0.1 eV, so beside a steep edge they take in its tail.", "The rest of the states lies in shells that aren't named, such as most elements' outer s, or in no orbital, as between the atoms. Most metals' empty p shells aren't projected on, so their neighbours' counts and shares take in part of that weight."], "structure": {"cell": {"a": 4.173, "b": 9.953, "c": 13.121}, "sites": [["Mg", "4c", 0, 0.1827, 0.25], ["Mg", "8f", 0, 0.4413, 0.1109], ["Pd", "4c", 0, 0.8981, 0.25], ["Pd", "8f", 0, 0.112, 0.0576], ["Ga", "8f", 0, 0.2602, 0.6]], "relaxed_in": "r²SCAN", "starting_structure": "a calculated one from the Alexandria database"}, "values": {"filled_shells": {"Pd 4d": {"electrons_per_atom": 9.5, "centre_eV": -3.46, "lower_mark_eV": -4.7, "upper_mark_eV": -2.2}, "Ga 4s": {"electrons_per_atom": 1.4, "centre_eV": -6.59, "lower_mark_eV": -8.8, "upper_mark_eV": -1.4}, "Ga 4p": {"electrons_per_atom": 2.7, "centre_eV": -3.15, "lower_mark_eV": -5.9, "upper_mark_eV": -0.5}}, "states_at_the_fermi_level_per_eV_per_atom": 0.31, "mean_states_per_eV_per_atom_in_ranges_from_the_fermi_level": {"−1.5 to 0 eV": 0.35, "−0.3 to 0 eV": 0.35, "0 to 0.3 eV": 0.31, "0 to 1.5 eV": 0.29}, "shares_at_the_fermi_level_percent": {"Ga 4p": 41, "Pd 4d": 20, "Ga 4s": 7, "the rest": 32}, "states_at_the_fermi_level_per_eV_per_atom_of_its_element": {"Pd 4d": 0.16, "Ga 4s": 0.087, "Ga 4p": 0.51}}, "ground_state": {"method": "r²SCAN", "program": "our DFT code", "energy_above_hull_meV_per_atom": 50, "magnetic_order": "none"}, "notes_on_the_results": {"notes": ["Within 1.5 eV of the Fermi level the density of states, per eV and atom and averaged over about 0.1 eV, is highest (0.40) at the lower end of that range. Within 1.5 eV of the Fermi level it is lowest (0.22) at +1.00 eV."]}, "run_times": {"this_property": ["Our DFT code, r²SCAN single point with density of states (16 atoms, 243 k-points, 1,445-point k-mesh for the density of states): 40 s on 16 vCPUs (AMD EPYC)."]}}